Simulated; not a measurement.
{"formula": "Co2B", "space_group": "I4/mcm", "property": "Bader charges", "method": {"name": "r²SCAN, with Bader's analysis of the density", "program": "our DFT code", "known_error": "In our tests on over 100 crystals, our DFT code's and VASP's mean charges of an element differed by 0.01 e in the median, and by about 0.3 e at most, in perchlorates, where our DFT code's match a calculation with all the electrons."}, "notes": ["A Bader charge is not an oxidation state: in a salt it's usually smaller, and in an alloy it also counts how the atoms share the space.", "Our own script averages the atoms' charges, and gives any maximum of the density on a bond between two like atoms of a non-metal or metalloid to those atoms.", "Electrons between the atoms, as in an electride, count as an atom's unless the density has a maximum there.", "The remaining notes are on the crystal's structure and ground state.", "r²SCAN puts the magnetic metals Cr, Fe and Co too low in energy beside many of their compounds, so one that has been made can seem unstable, most of all where that element is among its competing phases.", "r²SCAN can give a metal moments that are too large, or that the real one lacks, and can choose the wrong order."], "structure": {"cell": {"a": 4.925, "c": 4.256}, "sites": [["Co", "8h", 0.1688, 0.6688, 0], ["B", "4a", 0, 0, 0.25]], "relaxed_in": "r²SCAN", "starting_structure": "a measured one from the Crystallography Open Database"}, "values": {"mean_charges_e": {"Co": 0.18, "B": -0.35}, "mean_basin_volumes_Å3": {"Co": 9.4, "B": 7.0}}, "ground_state": {"method": "r²SCAN", "program": "our DFT code", "energy_above_hull_meV_per_atom": 9, "magnetic_order": "ferromagnetic"}, "run_times": {"this_property": ["Our DFT code, r²SCAN single point with Bader charges (6 atoms, 12×12×12 k-mesh, spin-polarised): 79 s on 4 vCPUs (AMD EPYC)."]}}